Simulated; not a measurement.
{"formula": "Ca3Pd2Zn9", "space_group": "Immm", "property": "orbital make-up of the electronic states", "method": {"name": "r²SCAN, with Löwdin's projections of the states", "program": "our DFT code", "known_error": "In our tests on 61 crystals, our DFT code and VASP agreed within 0.05 eV on a centre and 1 point on a share nine times in ten, but another choice of orbitals often changes a share by 10 to 60% of itself, and typically moves a centre by 0.1 eV, or by 0.3 for an early metal's d and 0.7 for a metal's p."}, "notes": ["Our DFT code projects the states on free atoms' orbitals, made orthogonal by Löwdin's method, and our own script averages over energy, so counts and shares are approximate.", "A shell's centre is the mean energy of the middle 80% of its filled states, over all its element's atoms, and its marks are the means around their 10% and 90% points. Its count includes its share of the bonds, so a formally empty shell has one too.", "In our tests against measurement (in arXiv:1505.05245 and arXiv:2007.11150), r²SCAN put the d states of Zn and Cd 1.6 to 3.2 eV too high.", "Energies are from the Fermi level, and states are counted down to −12 eV, or −17 for Zn 3d. A shell may have gaps between its marks, so its centre is a mean and needn't be a level. Weight in a distant band can pull a mark far out, and the centre too.", "Densities of states are of both spins, and are converged to about 5%, except beside narrow peaks and in dips. Those at the Fermi level are averaged over about 0.1 eV, so beside a steep edge they take in its tail.", "The empty d shell of Ca is projected on for the shares, and not for the counts.", "The d shell of Ca is wide enough to take in part of the neighbours' states, so its weight at the Fermi level can be too high."], "caution": "Some of these results are doubtful; see the notes after them.", "values": {"filled_shells": {"Pd 4d": {"electrons_per_atom": 9.6, "centre_eV": -3.11, "lower_mark_eV": -4.6, "upper_mark_eV": -2.0}, "Zn 3d": {"electrons_per_atom": 10.0, "centre_eV": -7.46, "lower_mark_eV": -7.9, "upper_mark_eV": -7.0}}, "states_at_the_fermi_level_per_eV_per_atom": 0.4, "mean_states_per_eV_per_atom_in_ranges_from_the_fermi_level": {"−1.5 to 0 eV": 0.38, "−0.3 to 0 eV": 0.4, "0 to 0.3 eV": 0.41, "0 to 1.5 eV": 0.4}, "shares_at_the_fermi_level_percent": {"Ca 3d": 30, "Pd 4d": 6, "Zn 3d": 1, "the rest": 63}, "states_at_the_fermi_level_per_eV_per_atom_of_its_element": {"Ca 3d": 0.57, "Pd 4d": 0.17, "Zn 3d": 0.007}}, "structure": {"cell": {"a": 4.337, "b": 8.968, "c": 12.927}, "sites": [["Ca", "2a", 0, 0, 0], ["Ca", "4i", 0, 0, 0.3039], ["Pd", "4h", 0, 0.1924, 0.5], ["Zn", "2d", 0.5, 0, 0.5], ["Zn", "8l", 0, 0.2816, 0.1246], ["Zn", "8l", 0, 0.3544, 0.3319]], "relaxed_in": "r²SCAN", "starting_structure": "a calculated one from the Alexandria database"}, "ground_state": {"method": "r²SCAN", "program": "our DFT code", "energy_above_hull_meV_per_atom": 20, "magnetic_order": "none"}, "notes_on_the_results": {"notes": ["Within 1.5 eV of the Fermi level the density of states, per eV and atom and averaged over about 0.1 eV, is highest (0.46) at +1.45 eV. Within 1.5 eV of the Fermi level it is lowest (0.31) at −1.20 eV.", "The rest of the states lies in shells that aren't named, such as most elements' outer s, or in no orbital, as between the atoms. At the Fermi level it is so large that the named shells are a poor description. Most metals' empty p shells aren't projected on, so their neighbours' counts and shares take in part of that weight."]}, "run_times": {"this_property": ["Our DFT code, r²SCAN single point with density of states, 2 runs (14 atoms, 9×9×9 k-mesh, 17×17×17 k-mesh for the density of states): 1.7 to 1.8 min each on 16 vCPUs (AMD EPYC).", "Of these, the runs added for the analysis of the shells (methods run: r²SCAN) used 27 vCPU-minutes.", "Of these, the runs added for the analysis of the Fermi level (methods run: r²SCAN) used 29 vCPU-minutes.", "A calculation may also rest on runs that weren't added for it."]}}